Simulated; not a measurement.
{"formula": "BaAg(SO4)2", "space_group": "P-1", "property": "magnetic ordering temperature, exchange couplings and magnons", "method": {"name": "r²SCAN fit to collinear orders' energies, with a classical Monte Carlo", "program": "The DFT code and UppASD 6.0.2", "known_error": "Our tests had too few crystals with such spins to give its error."}, "notes": ["These values belong to the calculated collinear order, which may well not be the real one, and another order would have others.", "The couplings are from the energies of collinear orders, with the relaxed crystal held. 21 runs were made, in cells of up to 48 atoms. The k-meshes have 30 to 60 points.", "The model leaves out anisotropy, which can hold a collinear order against a small gain.", "The Curie–Weiss temperature is much rougher than an ordering temperature, and can have the wrong sign where couplings compete.", "A coupling's neighbours are the number of such pairs that an atom of its first site has, on average.", "With the same couplings, quantum spins S would have mean-field and Curie–Weiss temperatures (S + 1)/S times as large as these classical ones.", "The remaining notes are on the crystal's structure and ground state.", "r²SCAN can choose the wrong magnetic order, or give one to a crystal that really has none."], "caution": "The crystal's structure or ground state is in some doubt; see the notes after the results.", "values": {"neel_temperature_K": null, "mean_field_temperature_K": null, "curie_weiss_temperature_K": -24, "model_keeps_the_order": false, "magnon_bandwidth_meV": null, "mean_spins_with_what_they_induce_μB": {"Ag": 1.0}, "chief_couplings": [{"pair": "Ag–Ag", "distance_Å": 4.92, "neighbours": 2, "spins": "opposed", "J_meV": -3.06}, {"pair": "Ag–Ag", "distance_Å": 5.02, "neighbours": 2, "spins": "parallel", "J_meV": 0.09}, {"pair": "Ag–Ag", "distance_Å": 9.21, "neighbours": 2, "spins": "parallel", "J_meV": -0.08}]}, "structure": {"cell": {"a": 4.922, "b": 5.02, "c": 7.963, "alpha": 87.28, "beta": 72.91, "gamma": 61.12}, "sites": [["Ag", "1a", 0, 0, 0], ["Ba", "1g", 0, 0.5, 0.5], ["S", "2i", 0.4781, 0.7736, 0.2454], ["O", "2i", 0.1926, 0.2509, 0.815], ["O", "2i", 0.2431, 0.0442, 0.179], ["O", "2i", 0.3629, 0.8302, 0.4418], ["O", "2i", 0.4929, 0.4916, 0.1918]], "relaxed_in": "r²SCAN", "starting_structure": "a calculated one from the Alexandria database"}, "ground_state": {"method": "r²SCAN", "program": "dft", "energy_above_hull_meV_per_atom": 25, "magnetic_order": "antiferromagnetic"}, "notes_on_the_results": {"notes": ["They are fitted to E = −Σ J e·e over pairs of unit vectors, so a positive J favours parallel spins. There are 8 couplings, out to 9.2 Å, which take in those of longer bonds. Of the couplings, 5 are too small to tell from none, and taken as none. The fit has no separate term for 2 bonds within that reach, the shortest at 8.56 Å, so their couplings are either missing or taken in by others. The fit misses the energies by 0.06 meV per spin, where those energies span 6.4 meV per spin. With only 7 of the couplings it misses by 0.09, so the others may be standing in for something else, and the results are rough. Divalent silver is like divalent copper, for which KCuF₃ came out over four times too warm, and it has hardly been tested here.", "All of one atom's couplings add up to: Ag +6.14 meV. In such a sum each counts as positive where it favours this order. In the model, parallel spins lie 6.1 meV per spin above this order, with the structure held.", "Cooled in UppASD, the model ends in another collinear order, 0.15 meV per spin below this order. That gain is 4.7% of the cooled state's energy. In that state the Ag–Ag pairs at 9.21 Å that are parallel in this order have a mean cosine of −1.00.", "In a classical Monte Carlo (UppASD) the cooled state orders at 7.3 K, against 25 K in mean field. Since that state isn't the collinear order that was calculated, neither of its temperatures is given as a value. In one direction the order has next to no stiffness, so the Monte Carlo's figure depends much on the shape of the sample that was simulated, and isn't given as a value.", "The remaining notes are on the crystal's structure and ground state.", "The crystal's relaxation began in space group R-3 with 12 atoms in the primitive cell, and didn't keep that symmetry.", "Without a U, the gap in r²SCAN of a compound with moments on an open d shell can be several times too narrow."]}, "run_times": {"this_property": ["r²SCAN single point, 21 runs (spin-polarised): from 12 s (24 atoms, 60 k-points) to 41 s (48 atoms, 32 k-points) on 16 vCPUs (AMD EPYC), summing to 8.8 min.", "UppASD, classical Heisenberg Monte Carlo temperature scan with the model's ground state (2 spins and 6 couplings per cell, supercells of some thousands of spins): 36 s on 16 vCPUs (AMD EPYC).", "Together these used 2.5 vCPU-hours."]}}